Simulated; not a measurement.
{"formula": "CsTlTcF6", "space_group": "P4_2nm", "property": "relaxed structure and formation energy", "method": {"name": "r²SCAN", "program": "our DFT code", "known_error": "On oxides and halides in our tests, it missed measured formation enthalpies by 0.07 eV per atom and volumes by 1% on average. Its competing phases and elements may have used any of our builds. Put on one zero, their energies agreed within 0.13 meV per atom in nine of ten, but about one magnetic run in fifty ended in another state."}, "notes": ["A learned potential took the relaxation's first steps, and DFT finished it. No distortion of lower symmetry was looked for, except any that an order of spins or orbitals brings, so the crystal may be unstable against one.", "The values with spin–orbit coupling rest on a further run, with no atom moved and the spins started along c. All the others leave it out. In our tests on six compounds, our DFT code and VASP differed by 0.01 eV per atom on average in the coupling's effect on the formation energy.", "The hull is built from a list of measured and predicted phases of these elements, in the same method. Most of those were relaxed by a learned potential and then loosely by DFT, which in a few left the potential's cell as it was.", "In our tests the cohesive energies of 22 transition metals missed by 0.4 eV per atom on average, and a compound carries its elements' errors in proportion.", "Without spin–orbit coupling, which lowers free atoms of Tl, Pb, Bi and Po, the cohesive energy is too high.", "The density takes Tc's mass number as 98.", "A label such as F1 counts that element's sites, in the structure's order.", "The formation energy is relative to bcc Cs, hcp Tl, hcp Tc and F₂ molecules.", "Our list of phases has no other structure of this formula, so none was compared.", "Technetium has no stable isotope, so this crystal is radioactive.", "r²SCAN can choose the wrong magnetic order, or give one to a crystal that really has none."], "caution": "Some of these results are doubtful; see the notes after them.", "structure": {"cell": {"a": 5.761, "c": 12.02}, "sites": [["Cs", "2a", 0, 0, 0], ["Tl", "2a", 0, 0, 0.3252], ["Tc", "2a", 0, 0, 0.667], ["F", "4c", 0.1602, 0.1602, 0.5477], ["F", "4c", 0.1699, 0.1699, 0.7818], ["F", "4c", 0.2611, 0.2611, 0.1713]], "relaxed_in": "r²SCAN", "before_relaxation": {"source": "a calculated one from the Alexandria database", "space_group": "P4_2nm", "cell": {"a": 5.858, "c": 12.101}, "sites": [["Cs", "2a", 0, 0, 0], ["Tl", "2a", 0, 0, 0.3254], ["Tc", "2a", 0, 0, 0.6653], ["F", "4c", 0.1602, 0.1602, 0.5448], ["F", "4c", 0.1686, 0.1686, 0.7815], ["F", "4c", 0.2621, 0.2621, 0.1689]]}}, "values": {"formation_energy_eV_per_atom": -2.551, "energy_above_hull_meV_per_atom": 59, "cohesive_energy_eV_per_atom": 4.14, "band_gap_eV": 2.83, "gap_is_direct": false, "least_direct_gap_eV": 3.84, "density_g_per_cm3": 4.57, "volume_Å3_per_atom": 22.16, "magnetic_order": "ferromagnetic", "kind_of_order_is_decided_in_this_method": false, "net_moment_μB_per_formula_unit": 3.0, "formation_energy_with_spin_orbit_eV_per_atom": -2.528, "band_gap_with_spin_orbit_eV": 2.73, "dimensions_of_bonding": 3, "is_polar": true, "nearest_neighbours_Å": {"Tc–F": 1.94, "Tl–F": 2.74, "Cs–F": 2.83}, "neighbours": {"Cs": "6 F (2 at 2.83, 2 at 2.96 and 2 at 2.97 Å)", "Tl": "6 F (2 at 2.74, 2 at 2.82 and 2 at 2.98 Å)", "Tc": "6 F (2 at 1.94 and 4 at 1.95 Å) [TcF₆ octahedron, angles 85 to 93°]", "F1": "1 Tc at 1.94 Å, 1 Cs at 2.83 Å and 1 Tl at 2.98 Å", "F2": "1 Tc at 1.95 Å, 1 Tl at 2.74 Å and 1 Cs at 2.97 Å", "F3": "1 Tc at 1.95 Å, 1 Tl at 2.82 Å and 1 Cs at 2.96 Å"}, "shortest_distances_of_other_pairs_Å": {"Cs–Tl": 3.91}, "lowest_mixture_of_other_formulas": [{"formula": "Cs2TcF6", "space_group": "P-3m1", "share_of_atoms": 0.5, "formation_energy_eV_per_atom": -2.886, "structure_is_from": "the Materials Project"}, {"formula": "Tl2TcF6", "space_group": "P-3m1", "share_of_atoms": 0.5, "formation_energy_eV_per_atom": -2.334, "structure_is_from": "OQMD"}], "energy_above_that_mixture_meV_per_atom": 59}, "notes_on_the_results": {"notes": ["The lowest orders that were compared lie within 1 meV per magnetic atom of each other, so in this method the crystal would order only below about 10 K, if at all, unless other pairs of spins couple more strongly.", "Through its 6 F, Tl shares an edge with 1 Tc, and corners with 4 Tc. Through its 6 F, Tc shares an edge with 1 Tl, and corners with 4 Tl. That count leaves out Cs.", "The magnetic order is undecided, since the lowest states are too close to rank with confidence.", "The gap depends on the order: in r²SCAN and on the same k-points, another state, with opposed spins and no net moment, has a gap that is 0.05 eV wider.", "The band gap runs from the top of the valence bands at a point near k = (0.2, 0.2, 0) in the majority spin to the bottom of the conduction bands at A in the other. The least direct gap within one spin lies at a point near k = (0.48, 0.31, 0.5). Here k is in the reciprocal axes of the conventional cell.", "Without a U, the gap in r²SCAN of a compound with moments on an open d shell can be several times too narrow."]}, "run_times": {"relaxation_and_ground_state": ["The learned potential PET-MAD, first guess at the structure, which DFT may not use (18 atoms): 13 s on 4 vCPUs (AMD EPYC).", "Our DFT code, r²SCAN single point, 8 runs: from 21 s (18 atoms, 32 k-points, light settings) to 43 s (18 atoms, 32 k-points, spin-polarised, light settings) on 4 vCPUs (Intel Xeon), summing to 3.9 min.", "Our DFT code, r²SCAN single point, 5 runs (spin-polarised): from 16 s (36 atoms, 18 k-points, light settings) to 35 s (18 atoms, 100 k-points) on 16 vCPUs, summing to 2.0 min.", "Our DFT code, r²SCAN relaxation (18 atoms, 32 k-points, spin-polarised, 7 steps): 21 s on 16 vCPUs (Intel Xeon).", "Our DFT code, r²SCAN single point with band energies, 5 runs (18 atoms, spin-polarised): from 12 s (16 k-points, bands at 14 k-points) to 30 s (100 k-points, bands at 17 k-points) on 16 vCPUs (Intel Xeon), summing to 1.8 min.", "Our DFT code, r²SCAN+SOC single point with band energies (18 atoms, 16 k-points, bands at 14 k-points): 9 s on 16 vCPUs (AMD EPYC).", "Together these used 85 vCPU-minutes."]}}